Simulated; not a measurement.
{"formula": "V6SnGe", "space_group": "Amm2", "property": "plasma frequency and Fermi velocity", "method": {"name": "r²SCAN", "program": "The DFT code and BoltzTraP2 26.3.1", "known_error": "In our tests on 28 metals, its plasma frequencies missed the measured ones by 13% in the median and were mostly too high, most of all in the magnets Fe and FeSn, at 1.7 and 2.6 times the measured."}, "notes": ["BoltzTraP2 interpolated the bands from 754 irreducible k-points. The sums over the Fermi surface are at 300 K, without spin–orbit coupling. The plasma frequency is Drude's, unscreened. All electrons are taken to have one mean free path λ, which isn't calculated. Correlations that make electrons heavier are left out.", "These are the figures of the magnetic order that is given, and can change much with that order.", "The remaining notes are on the crystal's structure and ground state.", "r²SCAN can give a metal moments that are too large, or that the real one lacks, and can choose the wrong order."], "caution": "The crystal's structure or ground state is in some doubt; see the notes after the results.", "structure": {"cell": {"a": 4.37, "b": 5.884, "c": 9.004}, "sites": [["V", "2a", 0, 0, 0], ["V", "2b", 0.5, 0, 0.2625], ["V", "4d", 0, 0.2464, 0.7321], ["V", "4e", 0.5, 0.2384, 0.0337], ["Sn", "2a", 0, 0, 0.4748], ["Ge", "2b", 0.5, 0, 0.7882]], "relaxed_in": "r²SCAN", "starting_structure": "a calculated one from the Alexandria database"}, "values": {"plasma_frequency_eV": 2.41, "rms_fermi_velocity_1e5_m_per_s": 2.05, "resistivity_times_mean_free_path_1e-16_ohm_m2": 19.2, "lowest_plasma_frequency_eV": 2.07, "highest_plasma_frequency_eV": 2.61, "resistivity_times_mean_free_path_along_best_axis_1e-16_ohm_m2": 17.0, "resistivity_times_mean_free_path_along_worst_axis_1e-16_ohm_m2": 24.1, "spin_polarisation_of_current_percent": 30}, "ground_state": {"method": "r²SCAN", "program": "dft", "energy_above_hull_meV_per_atom": 78, "magnetic_order": "ferrimagnetic", "kind_of_order_is_decided_in_this_method": false}, "notes_on_the_results": {"notes": ["The plasma frequency is 2.61 eV along a, 2.51 along b and 2.07 along c, with a root mean square of 2.41.", "The resistivity times λ is 17.0 × 10⁻¹⁶ Ω m² along a, 17.7 along b and 24.1 along c, with a harmonic mean of 19.2.", "The mean plasma frequency is 1.95 eV for the majority spin and 1.42 eV for the minority spin, which add in squares. In these sums the two spins have 0.61 and 0.16 states per eV and atom, with root-mean-square velocities of 1.86 and 2.64 × 10⁵ m/s. With one relaxation time, the current's spin polarisation is 30%, in favour of the majority spin.", "The remaining notes are on the crystal's structure and ground state.", "Another structure of this formula, one built by analogy with a form of V₆GeSi, in space group Pm-3, lies 37 meV per atom below the crystal.", "The magnetic order is undecided, since the lowest states are too close to rank with confidence."]}, "run_times": {"this_property": ["r²SCAN single point with band energies, 5 runs (8 atoms, 768 k-points, spin-polarised): from 23 s (bands at 301 k-points) to 1.7 min (bands at 120 k-points) on 16 vCPUs, summing to 3.4 min.", "BoltzTraP2, band interpolation and Boltzmann transport, 3 runs (8 atoms, 14 bands): from 5 s (120 irreducible k-points) to 9 s (754 irreducible k-points) on 4 vCPUs (AMD EPYC), summing to 19 s.", "Together these used 55 vCPU-minutes."]}}